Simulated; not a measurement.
{"formula": "K4(O2)6Cl", "space_group": "Im-3", "property": "band gap", "method": {"name": "HSE06, without phonons or spin–orbit coupling", "program": "dft", "known_error": "We have no test on such magnets, and in our tests on 44 magnetic insulators of 3d metals HSE06 missed the measured gap by 0.7 eV on average."}, "notes": ["The least direct gap is taken within one spin.", "The remaining notes are on the crystal's structure and ground state.", "r²SCAN can choose the wrong magnetic order, or give one to a crystal that really has none."], "caution": "Some of these results are doubtful; see the notes after them.", "structure": {"cell": {"a": 8.357}, "sites": [["K", "8c", 0.25, 0.25, 0.25], ["Cl", "2a", 0, 0, 0], ["O", "24g", 0, 0.1216, 0.4246]], "relaxed_in": "r²SCAN", "starting_structure": "a calculated one from the Alexandria database"}, "values": {"band_gap_eV": 1.44, "gap_type": "between opposite spins", "valence_top_at": "H", "conduction_bottom_at": "Γ", "least_direct_gap_eV": 1.53, "least_direct_gap_at": "Γ", "sizes_of_the_largest_moments_within_atomic_spheres_μB": {"O": 0.46}}, "ground_state": {"method": "r²SCAN", "program": "dft", "energy_above_hull_meV_per_atom": 51, "band_gap_eV": 0.62, "magnetic_order": "ferrimagnetic", "kind_of_order_is_decided_in_this_method": false}, "notes_on_the_results": {"notes": ["The valence top is in the minority spin, and the conduction bottom in the other.", "HSE06's run for the gap ends with other moments than the ground state's: the net moment per formula unit goes from 1.00 to 3.00 μB.", "The remaining notes are on the crystal's structure and ground state.", "The magnetic order is undecided, since the lowest states are too close to rank with confidence.", "The gap depends on the order: in r²SCAN and on the same k-points, another state, with opposed spins and no net moment, has a gap that is 0.31 eV wider."]}, "run_times": {"this_property": ["HSE06 single point with band energies (17 atoms, 3×3×3 k-mesh, bands at 5 k-points, spin-polarised): 39 s on 16 vCPUs (AMD EPYC)."]}}